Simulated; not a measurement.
{"formula": "InNbCl6", "space_group": "C2/m", "property": "relaxed structure and formation energy", "method": {"name": "r²SCAN+rVV10", "program": "dft"}, "notes": ["A learned potential took the relaxation's first steps, and DFT finished it. No distortion of lower symmetry was looked for, except any that an order of spins or orbitals brings, so the crystal may be unstable against one.", "The hull is built from a list of measured and predicted phases of these elements, in the same method. Most of those were relaxed by a learned potential and then loosely by DFT, which in a few left the potential's cell as it was.", "In our tests the cohesive energies of 22 transition metals missed by 0.4 eV per atom on average, and a compound carries its elements' errors in proportion.", "A label such as Cl1 counts that element's sites, in the structure's order.", "The formation energy is relative to fcc In, bcc Nb and Cl₂ molecules.", "Our list of phases has no other structure of this formula, so none was compared.", "The gap of a halide in r²SCAN+rVV10 is typically 25 to 35% too narrow, by our tests."], "caution": "Some of these results are doubtful; see the notes after them.", "structure": {"cell": {"a": 7.88, "b": 9.241, "c": 6.189, "beta": 107.4}, "sites": [["In", "2a", 0, 0, 0], ["Nb", "2d", 0, 0.5, 0.5], ["Cl", "4i", 0.2166, 0, 0.5558], ["Cl", "8j", 0.0994, 0.3206, 0.7811]], "relaxed_in": "r²SCAN+rVV10", "before_relaxation": {"source": "a guess, made by putting other elements into a known structure and scaling its cell", "space_group": "C2/m", "cell": {"a": 7.037, "b": 11.447, "c": 6.845, "beta": 105.49}, "sites": [["In", "2a", 0, 0, 0], ["Nb", "2d", 0, 0.5, 0.5], ["Cl", "4i", 0.2745, 0, 0.6929], ["Cl", "8j", 0.1835, 0.3559, 0.7088]]}}, "values": {"formation_energy_eV_per_atom": -1.441, "energy_above_hull_meV_per_atom": 112, "cohesive_energy_eV_per_atom": 3.6, "band_gap_eV": 1.86, "gap_is_direct": true, "least_direct_gap_eV": 1.86, "density_g_per_cm3": 3.25, "volume_Å3_per_atom": 26.88, "magnetic_order": "none", "dimensions_of_bonding": 3, "is_polar": false, "nearest_neighbours_Å": {"Nb–Cl": 2.36, "In–Cl": 3.35}, "neighbours": {"In": "12 Cl at 3.35 to 3.64 Å", "Nb": "6 Cl at 2.36 Å [NbCl₆ octahedron]", "Cl1": "1 Nb at 2.36 Å and 2 In at 3.35 and 3.64 Å", "Cl2": "1 Nb at 2.36 Å and 2 In at 3.44 and 3.46 Å"}, "lowest_mixture_of_other_formulas": [{"formula": "InCl3", "space_group": "C2/m", "share_of_atoms": 0.5, "formation_energy_eV_per_atom": -1.461, "structure_is_by_analogy": true}, {"formula": "Nb3Cl8", "space_group": "P-3m1", "share_of_atoms": 0.344, "formation_energy_eV_per_atom": -1.655, "structure_is_from": "the Materials Project"}, {"formula": "NbCl4", "space_group": "C2/m", "share_of_atoms": 0.156, "formation_energy_eV_per_atom": -1.619, "structure_is_from": "the Materials Project"}], "energy_above_that_mixture_meV_per_atom": 112}, "notes_on_the_results": {"notes": ["The crystal's relaxation moved far from the starting structure.", "Through its 12 Cl, In shares faces with 2 Nb, edges with 6 In, and corners with 6 Nb. Through its 6 Cl, Nb shares faces with 2 In, and corners with 6 In.", "The crystal's strongest bonds, judged by their lengths, formed layers before its relaxation, and now form a three-dimensional network. A bond that joins them, In–Cl, has shortened from 4.86 to 3.44 Å.", "Without a learned potential's first steps, DFT ends in a similar structure, which isn't clearly lower.", "No moments survive from a start with parallel spins.", "The band gap is direct, at the zone-boundary point k = (1, 0, −0.5). The conduction bands are as low at a point near k = (0.76, 0, 0.02), to within 0.01 eV. Here k is in the reciprocal axes of the conventional cell."], "on_the_method": {"known_error": "On compounds with a large volume per atom in our tests, it missed measured formation enthalpies by 0.06 eV per atom and volumes by 1.7% on average. Its competing phases and elements may have used any of our builds. Put on one zero, their energies agreed within 0.13 meV per atom in nine of ten, but about one magnetic run in fifty ended in another state."}}, "run_times": {"relaxation_and_ground_state": ["The learned potential PET-MAD, first guess at the structure, which DFT may not use (8 atoms): 14 s on 4 vCPUs (Intel Xeon).", "r²SCAN+rVV10 single point, 2 runs (8 atoms, spin-polarised): 10 s (32 k-points) and 12 s (48 k-points) on 4 vCPUs (Intel Xeon).", "r²SCAN+rVV10 relaxation, 3 runs (8 atoms): from 10 s (48 k-points, 9 steps) to 22 s (160 k-points, 8 steps) on 16 vCPUs (Intel Xeon), summing to 50 s.", "r²SCAN+rVV10 relaxation, 5 runs (8 atoms): from 7 s (36 k-points, 2 steps) to 34 s (40 k-points, 9 steps) on 4 vCPUs (Intel Xeon), summing to 1.8 min.", "r²SCAN+rVV10 single point with band energies (8 atoms, 45 k-points, bands at 101 k-points): 5 s on 16 vCPUs (Intel Xeon).", "r²SCAN+rVV10 single point with band energies, 2 runs (8 atoms, 45 k-points): 11 s (bands at 15 k-points) and 12 s (bands at 53 k-points) on 4 vCPUs (Intel Xeon).", "Together these used 26 vCPU-minutes."]}}